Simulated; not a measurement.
{"material": "amorphous Nb₆₅Ti₃₅ oxide", "family": "optical oxide films and glasses", "design": {"base": "Ti", "second": "Nb", "second_percent": 65, "third": null, "third_percent": 0, "fourth": null, "fourth_percent": 0}, "nominal_atomic_percent": {"Nb": 19.55, "O": 69.92, "Ti": 10.53}, "method": "One cell of this glass, which learned potentials quenched from the melt and DFT then relaxed. One cell's values scatter about the glass's. Springs kept the hot anions from pairing. So fast a quench leaves more disorder than a real glass has, and the composition may really crystallise or unmix. VASP then calculated the cells in r²SCAN+rVV10 at one k-point, without spin. A cell counts as relaxed if no force is over 0.15 eV/Å. A learned potential proposes how the ions follow a strain or a field, and directions in which it slides are pinned. That can leave one cell's modulus a fifth too high. The moduli are Voigt's averages, an upper bound. Neighbours are counted within 1.32 times the cation's usual distance to its three nearest anions, and their means are over the cations. The mean bond length averages each kind of bond's median. The formation energy is from the elements' crystals and molecules, whose runs had their own cutoff and k-meshes, with no correction. The electrons' responses are plain r²SCAN's. The spectrum is of independent electrons on a finer mesh, with the empty bands raised by HSE06's shift. Tauc's line is fitted where α is 30,000 to 200,000 per cm, and no gap is given where it ends well below the cells' lowest transitions. The index is at 633 nm, from ε∞ in a finite field, with that spectrum's dispersion.", "check_against_measurements": {"summary": "Against measurements on dense films and bulk glasses of oxides and oxynitrides, this method's mean error, and its root-mean-square error in a change, were: density 1% low and 5% (45 cases); Young's modulus 18% low and 21% (29 cases); index 1% high and 3% (34 cases); dielectric constant κ 3% low and 37% (76 cases); Tauc gap 13% low and 23% (31 cases, and 1 with no value). Over amorphous materials of all sorts, they were 1% high and 2% for 50 bond lengths, and 1% high and 13% for 53 coordination numbers. No formation energy or thermal conductivity was compared.", "properties": {"density": {"bar": "met", "least_change_taken_as_resolved": "12%"}, "Young's modulus": {"bar": "missed, with an error in a change of 21% (23% among films), against a bar of 11% and 64% for predicting no change", "least_change_taken_as_resolved": "26%"}, "refractive index": {"bar": "missed, with an error in a change of 4.1% among films, against a bar of 3.5% and 19% for predicting no change", "least_change_taken_as_resolved": "7%"}, "dielectric constant κ": {"bar": "missed, with an error in a change of 37% (45% among films), against a bar of 15% and 90% for predicting no change", "least_change_taken_as_resolved": "57%"}, "Tauc gap": {"bar": "missed, with an error in a change of 23%, against a bar of 9% and 39% for predicting no change", "least_change_taken_as_resolved": "26%"}, "mean bond length": {"bar": "missed, with an error in a change of 2.7% among films, against a bar of 2% and 22% for predicting no change", "least_change_taken_as_resolved": "4%"}, "mean coordination number": {"bar": "missed, with an error in a change of 13% (15% among films), against a bar of 10% and 69% for predicting no change", "least_change_taken_as_resolved": "17%"}}}, "atoms_in_the_cell": {"Nb": 20, "O": 72, "Ti": 11}, "density_g_per_cm3": 4.115, "youngs_modulus_gpa": 66.127, "mean_coordination": 5.419, "mean_bond_length_angstrom": 1.944, "formation_energy_ev_per_atom": -2.988, "static_dielectric_constant": 23.066, "refractive_index": 2.211, "tauc_gap_ev": 4.244, "bulk_modulus_gpa": 50.894, "shear_modulus_gpa": 25.761, "electronic_dielectric_constant": 4.626, "hse06_gap_between_levels_at_gamma_ev": 4.207, "failures": [], "structure_from_the_learned_potential": {"cubic_cell_side_angstrom": 11.228, "positions_angstrom": {"Nb": [[10.202, 4.073, 8.767], [3.554, 2.73, 6.05], [2.574, 9.501, 4.231], [5.66, 6.005, 1.416], [7.992, 9.634, 2.091], [10.954, 8.35, 0.577], [2.023, 6.594, 1.891], [1.191, 0.534, 10.794], [5.717, 9.48, 4.885], [4.086, 9.512, 7.843], [7.425, 0.638, 0.17], [5.478, 5.794, 5.095], [0.185, 10.984, 2.838], [1.424, 3.106, 1.604], [6.153, 1.782, 4.688], [9.387, 7.709, 8.529], [1.894, 5.776, 5.736], [1.194, 0.182, 7.514], [10.633, 6.238, 3.858], [7.775, 4.262, 11.019]], "O": [[7.885, 2.607, 4.666], [3.759, 5.946, 1.488], [0.404, 10.077, 0.827], [7.257, 5.032, 5.639], [4.282, 1.218, 5.243], [9.312, 4.935, 3.782], [1.349, 2.543, 10.891], [1.535, 7.75, 5.604], [2.613, 8.069, 2.941], [10.543, 8.286, 10.042], [3.164, 4.894, 9.786], [2.875, 11.111, 10.96], [2.127, 3.767, 5.263], [5.945, 5.713, 3.235], [10.432, 3.05, 5.762], [3.808, 7.716, 8.187], [2.571, 5.661, 7.374], [7.617, 5.732, 0.874], [9.056, 0.295, 10.626], [3.795, 9.361, 5.849], [8.904, 4.295, 7.254], [6.608, 0.001, 4.609], [1.26, 10.233, 5.859], [0.544, 9.288, 3.753], [11.094, 0.894, 4.228], [11.212, 5.598, 5.655], [9.111, 8.4, 1.185], [3.203, 2.812, 1.967], [4.482, 9.694, 3.565], [4.429, 0.28, 8.3], [7.216, 4.572, 9.284], [0.573, 1.176, 1.431], [0.529, 3.181, 3.233], [2.313, 9.93, 8.173], [7.903, 8.158, 9.674], [5.378, 6.673, 10.028], [1.787, 1.55, 6.26], [7.018, 9.884, 0.346], [7.962, 6.944, 7.446], [5.189, 9.437, 9.56], [5.894, 7.585, 5.35], [2.21, 11.036, 3.292], [9.649, 4.301, 10.6], [8.137, 10.986, 8.054], [9.542, 2.284, 8.853], [10.318, 8.731, 7.237], [1.928, 1.299, 8.944], [3.609, 3.046, 7.852], [10.192, 6.065, 8.672], [7.699, 2.53, 0.49], [0.755, 3.809, 8.588], [5.316, 0.899, 0.676], [3.956, 2.421, 10.46], [5.688, 2.361, 2.927], [1.35, 5.836, 3.6], [5.899, 9.981, 6.86], [9.972, 7.753, 4.66], [5.678, 4.152, 0.593], [5.915, 7.785, 1.078], [7.131, 8.922, 3.545], [9.662, 10.363, 2.77], [3.663, 6.046, 4.901], [10.64, 0.442, 7.18], [0.104, 10.975, 9.442], [7.667, 0.315, 2.01], [4.994, 3.688, 5.261], [1.515, 7.556, 0.37], [1.285, 4.843, 1.102], [6.373, 0.877, 9.69], [6.42, 1.749, 6.747], [5.396, 5.544, 7.313], [11.045, 6.96, 2.068]], "Ti": [[4.44, 0.749, 10.152], [4.216, 6.04, 8.73], [4.916, 2.58, 1.294], [6.284, 8.348, 10.474], [8.845, 3.953, 5.303], [0.587, 2.438, 4.949], [6.4, 0.36, 7.816], [2.509, 3.299, 9.378], [0.062, 8.776, 5.633], [9.592, 0.49, 8.77], [7.284, 5.33, 7.528]]}}, "structure_relaxed_by_dft": {"cubic_cell_side_angstrom": 11.258, "positions_angstrom": {"Nb": [[10.226, 4.082, 8.797], [3.568, 2.75, 6.081], [2.569, 9.543, 4.247], [5.677, 6.038, 1.419], [8.0, 9.649, 2.094], [10.984, 8.381, 0.584], [2.023, 6.623, 1.913], [1.183, 0.536, 10.822], [5.726, 9.505, 4.897], [4.096, 9.543, 7.86], [7.443, 0.622, 0.156], [5.499, 5.801, 5.1], [0.172, 11.024, 2.846], [1.484, 3.102, 1.607], [6.15, 1.811, 4.691], [9.394, 7.738, 8.557], [1.899, 5.806, 5.748], [1.193, 0.176, 7.54], [10.665, 6.256, 3.868], [7.788, 4.264, 11.046]], "O": [[7.898, 2.603, 4.707], [3.782, 6.022, 1.526], [0.391, 10.12, 0.815], [7.278, 5.041, 5.659], [4.268, 1.241, 5.242], [9.365, 4.925, 3.81], [1.37, 2.551, 10.935], [1.542, 7.789, 5.606], [2.59, 8.095, 2.977], [10.542, 8.287, 10.085], [3.201, 4.902, 9.799], [2.859, 11.143, 10.987], [2.136, 3.785, 5.322], [5.972, 5.726, 3.239], [10.476, 3.062, 5.771], [3.86, 7.744, 8.192], [2.602, 5.705, 7.383], [7.639, 5.756, 0.837], [9.097, 0.356, 10.649], [3.801, 9.432, 5.861], [8.933, 4.305, 7.267], [6.572, 0.015, 4.626], [1.263, 10.265, 5.862], [0.535, 9.331, 3.755], [11.121, 0.883, 4.259], [11.248, 5.624, 5.686], [9.14, 8.425, 1.207], [3.28, 2.82, 1.925], [4.49, 9.705, 3.57], [4.439, 0.277, 8.32], [7.228, 4.566, 9.31], [0.592, 1.189, 1.437], [0.627, 3.156, 3.263], [2.312, 9.96, 8.189], [7.894, 8.21, 9.666], [5.399, 6.709, 10.048], [1.807, 1.548, 6.29], [7.062, 9.913, 0.323], [7.994, 6.939, 7.469], [5.16, 9.493, 9.621], [5.877, 7.599, 5.376], [2.211, 11.083, 3.306], [9.66, 4.23, 10.64], [8.165, 11.012, 8.066], [9.588, 2.283, 8.81], [10.345, 8.73, 7.256], [1.909, 1.312, 8.971], [3.607, 3.056, 7.889], [10.167, 6.07, 8.728], [7.565, 2.534, 0.502], [0.757, 3.831, 8.641], [5.331, 0.863, 0.668], [3.986, 2.394, 10.474], [5.728, 2.366, 2.916], [1.341, 5.848, 3.622], [5.91, 9.992, 6.895], [10.013, 7.776, 4.666], [5.657, 4.216, 0.58], [5.972, 7.824, 1.081], [7.146, 8.964, 3.579], [9.681, 10.405, 2.744], [3.678, 6.022, 4.904], [10.666, 0.397, 7.178], [0.1, 10.998, 9.454], [7.684, 0.3, 2.011], [5.031, 3.689, 5.279], [1.516, 7.595, 0.388], [1.33, 4.849, 1.138], [6.392, 0.863, 9.705], [6.403, 1.757, 6.776], [5.416, 5.553, 7.33], [11.079, 6.986, 2.081]], "Ti": [[4.462, 0.712, 10.187], [4.243, 6.053, 8.743], [4.993, 2.583, 1.261], [6.281, 8.383, 10.498], [8.875, 3.948, 5.328], [0.608, 2.425, 4.977], [6.416, 0.357, 7.827], [2.524, 3.298, 9.414], [0.06, 8.814, 5.655], [9.62, 0.488, 8.776], [7.308, 5.324, 7.552]]}}, "run_times": ["melt and quench on the learned potential PET-MAD-S 1.6 (with VASP's single points, to correct its pressure), 5 runs (100 to 103 atoms): 4,369 to 9,290 s each on 4 vCPUs (AMD EPYC, Intel Xeon).", "r²SCAN+rVV10 relaxation in VASP, 6 runs (100 to 103 atoms): 605 to 2,819 s each on 16 vCPUs (AMD EPYC, Intel Xeon).", "r²SCAN response to a field in VASP, 4 runs (100 to 103 atoms): 2,321 to 4,018 s each on 16 vCPUs (AMD EPYC, Intel Xeon).", "r²SCAN response to a field in VASP (again, by damped steps, as the Born charges had missed their sum rule), 2 runs (103 atoms): 5,253 to 7,002 s each on 16 vCPUs (AMD EPYC).", "r²SCAN+rVV10 force constants in VASP, 4 runs (100 to 103 atoms): 694 to 1,014 s each on 16 vCPUs (AMD EPYC, Intel Xeon).", "r²SCAN+rVV10 elastic constants in VASP, 6 runs (100 to 103 atoms): 1,095 to 3,212 s each on 16 vCPUs (AMD EPYC, Intel Xeon).", "HSE06 levels in VASP, 4 runs (100 to 103 atoms): 288 to 528 s each on 16 vCPUs (AMD EPYC, Intel Xeon).", "r²SCAN optical spectrum in VASP, 4 runs (100 to 103 atoms): 753 to 1,361 s each on 16 vCPUs (AMD EPYC, Intel Xeon).", "melt and quench on the learned potential PET-MAD-S 1.6 (103 atoms): 4,792 s on 4 vCPUs (Intel Xeon).", "r²SCAN response to a field in VASP (again, by damped steps, as the Born charges had missed their sum rule), with no result: 7,841 s on 16 vCPUs (AMD EPYC)."]}